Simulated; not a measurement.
{"formula": "MgPtSi", "space_group": "Pnma", "property": "Raman spectrum", "method": {"name": "harmonic modes at Γ, from force constants by perturbation theory in r²SCAN", "program": "The DFT code, with our own scripts for the modes and their symmetries", "known_error": "In our tests on 8 metals, half of 23 measured Raman lines were met within 2.1%, but three were 13 to 15% off."}, "notes": ["Only a few kinds of bond are examined in naming a mode's motion, so it may also stretch others.", "The lines' areas aren't calculated.", "The k-points can move a metal's low modes far: in our tests a denser mesh raised one by half in one metal, and made a large imaginary one real in another.", "The values leave out spin–orbit coupling."], "caution": "Some of these results are doubtful; see the notes after them.", "structure": {"cell": {"a": 6.526, "b": 4.087, "c": 7.199}, "sites": [["Mg", "4c", 0.0067, 0.25, 0.1824], ["Pt", "4c", 0.1755, 0.25, 0.5665], ["Si", "4c", 0.2988, 0.25, 0.8819]], "relaxed_in": "r²SCAN", "starting_structure": "a calculated one from the Materials Cloud three-dimensional crystals database, as copied in the data set Massive Atomic Diversity"}, "values": {"lines_allowed_by_symmetry": 18, "strongest_line_cm-1": null, "strongest_line_percent_of_area": null, "strongest_line_efficiency_1e-9_per_cm_per_sr": null, "total_efficiency_1e-9_per_cm_per_sr": null, "lines": [{"frequency_cm-1": 54, "symmetry": "Ag", "kinetic_energy_and_motion": "Pt 89%"}, {"frequency_cm-1": 57, "symmetry": "B3g", "kinetic_energy_and_motion": "Pt 94%"}, {"frequency_cm-1": 78, "symmetry": "B1g", "kinetic_energy_and_motion": "Pt 94%"}, {"frequency_cm-1": 84, "symmetry": "Ag", "kinetic_energy_and_motion": "Pt 95%"}, {"frequency_cm-1": 104, "symmetry": "B2g", "kinetic_energy_and_motion": "Pt 98%"}, {"frequency_cm-1": 111, "symmetry": "B2g", "kinetic_energy_and_motion": "Pt 99%"}, {"frequency_cm-1": 178, "symmetry": "Ag", "kinetic_energy_and_motion": "Mg 92%"}, {"frequency_cm-1": 188, "symmetry": "B1g", "kinetic_energy_and_motion": "Mg 82%"}, {"frequency_cm-1": 194, "symmetry": "B2g", "kinetic_energy_and_motion": "Mg 88%"}, {"frequency_cm-1": 199, "symmetry": "Ag", "kinetic_energy_and_motion": "Mg 60%, Si 38%"}, {"frequency_cm-1": 220, "symmetry": "B3g", "kinetic_energy_and_motion": "Mg 99%"}, {"frequency_cm-1": 264, "symmetry": "B2g", "kinetic_energy_and_motion": "Mg 85%"}, {"frequency_cm-1": 298, "symmetry": "B2g", "kinetic_energy_and_motion": "Si 82%, Mg 17%"}, {"frequency_cm-1": 305, "symmetry": "Ag", "kinetic_energy_and_motion": "Si 53%, Mg 44%"}, {"frequency_cm-1": 331, "symmetry": "B3g", "kinetic_energy_and_motion": "Si 93%; stretches Pt–Si"}, {"frequency_cm-1": 345, "symmetry": "Ag", "kinetic_energy_and_motion": "Si 91%; stretches Pt–Si"}, {"frequency_cm-1": 362, "symmetry": "B1g", "kinetic_energy_and_motion": "Si 81%, Mg 17%; stretches Pt–Si"}, {"frequency_cm-1": 391, "symmetry": "B2g", "kinetic_energy_and_motion": "Si 93%; stretches Pt–Si"}], "optical_modes_by_where_symmetry_allows_them": {"Raman": "6Ag + 3B1g + 6B2g + 3B3g", "infrared": "5B1u + 2B2u + 5B3u", "neither Raman nor infrared": "3Au"}}, "ground_state": {"method": "r²SCAN", "program": "dft", "energy_above_hull_meV_per_atom": 2, "magnetic_order": "none"}, "notes_on_the_results": {"notes": ["In r²SCAN the crystal has no gap, so any laser would be in resonance.", "A separate calculation of its harmonic spectrum, by frozen waves, found no imaginary mode at its own wavevectors."]}, "run_times": {"this_property": ["r²SCAN DFPT Γ-point phonons with their ground state (12 atoms, 450 k-points): 9.0 min on 16 vCPUs (AMD EPYC)."]}}